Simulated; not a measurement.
{"material": "amorphous Ti₀.₆Al₀.₄O₁.₃₁N₀.₃₃ on monolayer MoS₂", "family": "amorphous insulators on monolayer channels", "design": {"channel": "MoS2", "host": "Ti", "guest": "Al", "share": 0.4, "nitrogen": 0.2}, "what": "one periodic stack of amorphous Ti₀.₆Al₀.₄O₁.₃₁N₀.₃₃ and monolayer MoS₂, with two interfaces", "formula": "Al19Mo12Ti29H8N17O65S24", "method": "A stack is periodic, with one perfect trigonal prismatic sheet of 12 formula units between the two faces of a film of the insulator. The film was melted and quenched alone by the learned potential PET-MAD, with every mass set to 25 u, and four hydrogens on each face, which extra anions balance (two H₂O in an oxide). Restraints kept it within 21 Å, the anions apart, and each hydrogen on an anion near its face. That potential, with D3's dispersion, laid the sheet on the film and set the stack's height. Then r²SCAN+rVV10 relaxed its atoms for up to about eight steps at Γ, and r²SCAN at one other k-point lined up the sheet and the film's middle by the potentials at their atoms. The insulator's edges are medians over 6 cells of the glass alone, which PET-MAD quenched and r²SCAN relaxed. They are from PBE0 with 1/ε∞ of exact exchange, in one snapshot of PET-MAD's zero-point and 300 K vibrations. The sheet is cut from the 2H crystal, as r²SCAN+rVV10 relaxes that. Its edges are the free sheet's in HSE06, each moved as spin–orbit coupling moves r²SCAN's. The code is our DFT code, but for the crystal, the spin–orbit shifts and the glass's ε∞, which are VASP's.", "check_against_measurements": {"summary": "This method failed its check, against 20 barriers for holes by photoemission on MoS₂ and WS₂ of one or more layers. A change of insulator was 1.31 eV off (root mean square), where 0.5 was allowed and predicting no change gives 1.28. The values were 1.0 eV off, and the worst, one each of TiO₂ and ZnO, 2.5 eV. Three changes of channel on silica were 0.95 eV off, against 0.57. Six conduction edges by internal photoemission were from 0.4 eV too low to 1.4 eV too high. These figures are from before hydrogen was tethered to the anions in the melt. The channel's gap, which the barrier for electrons subtracts, is unchecked, as are the density, the permittivity and the bonds.", "properties": {}}, "caveats": ["The barriers rest on the dipoles of the film's faces, which the potential and the assumed amount of hydrogen set, and the standard errors leave that out. The potential feels no long-range field, and nothing keeps a film unpolarised. So a stack's barriers are for the film's middle, between faces whose own can differ by 2 eV. An insulator that is grown on a sheet may meet it quite differently, and its screening of the sheet's gap isn't included.", "A stack has a gap if r²SCAN gives it over 0.3 eV at its one k-point. The others are averaged in, and the mean is unsound if they are the majority.", "By our own rule, a cell is partly crystallised if its cations' strongest Bragg peak is over half a perfect crystal's. Glassy ones have 0.15 to 0.4 of it, and some lie between.", "The hybrid's gaps of these glasses can miss those of real films by about 2 eV either way. Silica's is 9.9 eV against a measured 8.9 (Afanas'ev and Stesmans, 2000).", "The quick quench leaves defects in some films, such as molecules of water, or silicon with under four anions."], "against_photoemission": "This very pair wasn't compared. In the check's TiO₂ on monolayer MoS₂, the barrier for holes is within 0.1 eV of one group's measured value. In the check's TiO₂ on multilayer MoS₂, the barrier for holes is 2.49 eV above one group's measured value. Those two groups' measurements conflict by about 2.5 eV, once the calculated change with thickness is allowed for. Nitrogen moves the valence edge, and this design may miss by another amount.", "this_stack": {"electron_barrier_ev": 0.924, "hole_barrier_ev": 1.093, "r2scan_gap_at_one_k_point_ev": 1.699}, "mean_of_all_stacks": {"electron_barrier_ev": 0.739, "hole_barrier_ev": 1.278, "percent_with_a_gap": 100.0}, "partly_crystallised": false, "strongest_bragg_peak_of_the_cations": 0.226, "closest_pair_across_without_hydrogen": {"atoms": "S–O", "angstrom": 3.01}, "hydrogens_on_no_anion": 0, "oxygens_with_two_or_more_hydrogens": 0, "quench_ps": 14.4, "structure_from_learned_potential": {"lattice_angstrom": [[11.0, 0.0, 0.0], [-5.5, 9.526, 0.0], [0.0, 0.0, 25.741]], "sites_fractional": [["Mo", 0.1425, 0.6447, 0.0621], ["S", 0.8094, 0.3117, 0.0023], ["S", 0.8099, 0.3121, 0.123], ["Mo", 0.3099, 0.9773, 0.0619], ["S", 0.9757, 0.6435, 0.0015], ["S", 0.9761, 0.6457, 0.1224], ["Mo", 0.1428, 0.1465, 0.0612], ["S", 0.808, 0.8111, 0.0013], ["S", 0.8095, 0.8117, 0.1222], ["Mo", 0.3095, 0.4787, 0.0621], ["S", 0.9752, 0.1456, 0.0013], ["S", 0.9762, 0.1452, 0.1222], ["Mo", 0.4766, 0.8117, 0.0624], ["S", 0.1429, 0.4786, 0.0017], ["S", 0.1428, 0.4788, 0.1225], ["Mo", 0.4765, 0.3126, 0.0627], ["S", 0.1429, 0.9781, 0.0012], ["S", 0.14, 0.9765, 0.1198], ["Mo", 0.6429, 0.6447, 0.0622], ["S", 0.3112, 0.3134, 0.0016], ["S", 0.3089, 0.3122, 0.1224], ["Mo", 0.8091, 0.9781, 0.0619], ["S", 0.4764, 0.6454, 0.0018], ["S", 0.4764, 0.6451, 0.1226], ["Mo", 0.6433, 0.1451, 0.0628], ["S", 0.3102, 0.8111, 0.0017], ["S", 0.3094, 0.8114, 0.1226], ["Mo", 0.8093, 0.4782, 0.0625], ["S", 0.4763, 0.1454, 0.0031], ["S", 0.4752, 0.1448, 0.1228], ["Mo", 0.9735, 0.8092, 0.0612], ["S", 0.643, 0.4782, 0.0021], ["S", 0.643, 0.4791, 0.1229], ["Mo", 0.976, 0.3121, 0.0622], ["S", 0.6425, 0.9787, 0.0021], ["S", 0.6434, 0.9781, 0.1228], ["N", 0.8443, 0.0975, 0.6768], ["O", 0.2885, 0.9829, 0.6228], ["Ti", 0.5253, 0.1859, 0.8207], ["O", 0.1898, 0.3866, 0.4325], ["Al", 0.7921, 0.5816, 0.5992], ["N", 0.3512, 0.4772, 0.6082], ["N", 0.9977, 0.652, 0.3519], ["N", 0.9842, 0.3436, 0.7562], ["N", 0.4155, 0.4458, 0.7066], ["O", 0.5805, 0.3259, 0.3492], ["O", 0.7794, 0.6901, 0.5456], ["O", 0.4072, 0.9391, 0.2556], ["O", 0.0959, 0.0377, 0.5031], ["Ti", 0.4877, 0.4086, 0.6369], ["Ti", 0.2782, 0.4908, 0.671], ["Ti", 0.1951, 0.022, 0.5719], ["O", 0.0537, 0.8468, 0.5651], ["O", 0.1656, 0.1976, 0.7682], ["O", 0.6024, 0.248, 0.5066], ["O", 0.1265, 0.5459, 0.6875], ["N", 0.5348, 0.7061, 0.5309], ["O", 0.2588, 0.3239, 0.5244], ["O", 0.5289, 0.4769, 0.5192], ["O", 0.0604, 0.8435, 0.7692], ["O", 0.1682, 0.8736, 0.4328], ["N", 0.6115, 0.237, 0.8854], ["O", 0.0051, 0.9156, 0.3604], ["O", 0.3986, 0.2699, 0.4494], ["Ti", 0.3442, 0.855, 0.4186], ["N", 0.8147, 0.4647, 0.2676], ["Al", 0.3685, 0.0796, 0.2589], ["Ti", 0.5432, 0.629, 0.7407], ["O", 0.6981, 0.0562, 0.4876], ["Ti", 0.4657, 0.2819, 0.5209], ["Ti", 0.6358, 0.7588, 0.5928], ["N", 0.7968, 0.9429, 0.591], ["O", 0.3853, 0.9083, 0.7144], ["Ti", 0.1118, 0.2221, 0.4749], ["O", 0.3856, 0.8573, 0.4972], ["Al", 0.1625, 0.5172, 0.4628], ["O", 0.2225, 0.706, 0.5928], ["O", 0.2719, 0.045, 0.3177], ["Ti", 0.4008, 0.0652, 0.6748], ["N", 0.2271, 0.5302, 0.3164], ["O", 0.6455, 0.1165, 0.3082], ["O", 0.7975, 0.9523, 0.3658], ["Ti", 0.35, 0.2673, 0.7424], ["Al", 0.1179, 0.5837, 0.3553], ["Al", 0.6781, 0.77, 0.3498], ["Ti", 0.92, 0.3511, 0.5492], ["O", 0.0999, 0.1034, 0.6082], ["O", 0.1459, 0.1286, 0.4162], ["Al", 0.6918, 0.0332, 0.6251], ["Al", 0.3899, 0.5115, 0.5364], ["N", 0.0545, 0.399, 0.6064], ["Ti", 0.5194, 0.9324, 0.325], ["O", 0.3756, 0.0003, 0.8176], ["O", 0.7405, 0.6656, 0.3265], ["O", 0.721, 0.6457, 0.7381], ["O", 0.3281, 0.0784, 0.5178], ["O", 0.0013, 0.8259, 0.2649], ["Ti", 0.9011, 0.7126, 0.72], ["O", 0.6694, 0.241, 0.7778], ["Al", 0.8204, 0.3632, 0.7471], ["Al", 0.0711, 0.0092, 0.7493], ["O", 0.2041, 0.701, 0.7843], ["Ti", 0.9694, 0.2962, 0.6794], ["Al", 0.0227, 0.2214, 0.795], ["Al", 0.08, 0.5467, 0.7536], ["O", 0.7316, 0.2499, 0.4128], ["Ti", 0.1033, 0.9994, 0.296], ["Ti", 0.2533, 0.8781, 0.7711], ["O", 0.9294, 0.1518, 0.4257], ["O", 0.3897, 0.654, 0.7116], ["O", 0.0786, 0.1684, 0.3217], ["Ti", 0.146, 0.2934, 0.5873], ["O", 0.3701, 0.4089, 0.3564], ["O", 0.2694, 0.5705, 0.5175], ["Ti", 0.6596, 0.651, 0.48], ["O", 0.1439, 0.2966, 0.6728], ["O", 0.4956, 0.5905, 0.8071], ["Al", 0.8098, 0.9626, 0.7285], ["Ti", 0.5968, 0.1265, 0.4519], ["O", 0.2087, 0.6508, 0.4187], ["O", 0.3308, 0.8343, 0.3491], ["Ti", 0.2544, 0.0634, 0.449], ["Al", 0.9839, 0.0636, 0.3771], ["O", 0.6344, 0.5247, 0.4307], ["Al", 0.9077, 0.3034, 0.419], ["N", 0.5276, 0.8458, 0.6205], ["O", 0.8219, 0.3486, 0.6783], ["Al", 0.8186, 0.0575, 0.5343], ["O", 0.9782, 0.414, 0.475], ["O", 0.0451, 0.279, 0.8578], ["Ti", 0.8843, 0.6505, 0.298], ["N", 0.9981, 0.2128, 0.5318], ["O", 0.3914, 0.2574, 0.5904], ["O", 0.5818, 0.1096, 0.6524], ["Ti", 0.3823, 0.7599, 0.5507], ["O", 0.9174, 0.5505, 0.7545], ["O", 0.6311, 0.7463, 0.4204], ["Ti", 0.7116, 0.9441, 0.4304], ["Al", 0.4792, 0.8268, 0.6902], ["O", 0.4137, 0.0605, 0.423], ["O", 0.5229, 0.2322, 0.247], ["N", 0.9339, 0.9074, 0.6977], ["Al", 0.0067, 0.78, 0.3976], ["O", 0.4503, 0.298, 0.8], ["O", 0.0164, 0.3956, 0.368], ["O", 0.6529, 0.4028, 0.6118], ["O", 0.6287, 0.8428, 0.7276], ["O", 0.2593, 0.0557, 0.7279], ["O", 0.9175, 0.0353, 0.7827], ["O", 0.467, 0.2579, 0.6868], ["N", 0.9053, 0.5065, 0.5722], ["O", 0.9211, 0.6544, 0.6545], ["O", 0.2214, 0.0795, 0.2288], ["O", 0.5606, 0.7975, 0.3125], ["O", 0.8936, 0.7433, 0.4532], ["Ti", 0.4965, 0.3846, 0.3925], ["Al", 0.9353, 0.0061, 0.64], ["N", 0.7682, 0.1888, 0.5794], ["N", 0.5521, 0.9459, 0.405], ["Ti", 0.1851, 0.3662, 0.3513], ["O", 0.6395, 0.6115, 0.6309], ["Ti", 0.0552, 0.5823, 0.6201], ["O", 0.8155, 0.9153, 0.4901], ["Ti", 0.6595, 0.2894, 0.2938], ["Al", 0.7053, 0.2792, 0.6244], ["Ti", 0.9378, 0.8493, 0.5108], ["H", 0.8626, 0.4576, 0.2347], ["H", 0.3231, 0.8482, 0.2558], ["H", 0.3269, 0.5956, 0.3043], ["H", 0.1832, 0.0462, 0.1945], ["H", 0.5608, 0.2119, 0.92], ["H", 0.5004, 0.5174, 0.8263], ["H", 0.0589, 0.231, 0.8863], ["H", 0.7166, 0.2858, 0.8912]]}, "structure_after_r2scan": {"lattice_angstrom": [[11.0, 0.0, 0.0], [-5.5, 9.526, 0.0], [0.0, 0.0, 25.741]], "sites_fractional": [["Mo", 0.0931, 0.5935, 0.068], ["S", 0.7606, 0.2602, 0.0079], ["S", 0.7601, 0.2601, 0.1294], ["Mo", 0.26, 0.9261, 0.0674], ["S", 0.9257, 0.5918, 0.0071], ["S", 0.9264, 0.5937, 0.1287], ["Mo", 0.0935, 0.0942, 0.0674], ["S", 0.7586, 0.7597, 0.0071], ["S", 0.76, 0.7597, 0.1287], ["Mo", 0.26, 0.4275, 0.0678], ["S", 0.9264, 0.0941, 0.0073], ["S", 0.9275, 0.0934, 0.1287], ["Mo", 0.427, 0.7605, 0.0682], ["S", 0.0929, 0.4267, 0.0074], ["S", 0.0937, 0.4275, 0.1289], ["Mo", 0.4267, 0.2606, 0.0681], ["S", 0.0927, 0.9263, 0.0067], ["S", 0.091, 0.9245, 0.1265], ["Mo", 0.593, 0.5934, 0.0682], ["S", 0.2607, 0.2612, 0.007], ["S", 0.2598, 0.2613, 0.1283], ["Mo", 0.7602, 0.9268, 0.068], ["S", 0.4269, 0.5941, 0.0074], ["S", 0.4265, 0.5936, 0.1288], ["Mo", 0.5939, 0.0934, 0.0684], ["S", 0.2602, 0.7595, 0.0072], ["S", 0.2598, 0.7605, 0.1287], ["Mo", 0.7597, 0.4265, 0.0685], ["S", 0.4273, 0.0938, 0.0076], ["S", 0.4262, 0.0927, 0.1283], ["Mo", 0.9248, 0.7584, 0.0673], ["S", 0.5936, 0.427, 0.0076], ["S", 0.593, 0.4268, 0.1291], ["Mo", 0.9269, 0.2604, 0.0684], ["S", 0.5936, 0.9271, 0.0075], ["S", 0.594, 0.9268, 0.129], ["N", 0.8565, 0.1095, 0.675], ["O", 0.301, 0.998, 0.6212], ["Ti", 0.5359, 0.1969, 0.8209], ["O", 0.2065, 0.4016, 0.4305], ["Al", 0.8013, 0.5951, 0.5973], ["N", 0.3644, 0.4929, 0.6072], ["N", 0.0162, 0.6692, 0.3496], ["N", 0.9958, 0.3573, 0.7544], ["N", 0.4278, 0.4601, 0.7059], ["O", 0.5878, 0.3332, 0.3473], ["O", 0.7923, 0.7011, 0.5424], ["O", 0.4206, 0.9487, 0.2529], ["O", 0.1112, 0.0528, 0.5015], ["Ti", 0.4989, 0.4216, 0.6355], ["Ti", 0.2927, 0.5048, 0.6703], ["Ti", 0.2072, 0.0378, 0.5703], ["O", 0.0645, 0.8619, 0.5639], ["O", 0.1786, 0.2122, 0.7659], ["O", 0.6192, 0.2663, 0.5037], ["O", 0.1399, 0.5604, 0.6856], ["N", 0.5479, 0.7227, 0.5294], ["O", 0.2713, 0.3402, 0.5229], ["O", 0.5399, 0.4917, 0.5171], ["O", 0.0739, 0.8582, 0.7672], ["O", 0.1851, 0.8891, 0.4305], ["N", 0.6035, 0.2415, 0.8889], ["O", 0.0205, 0.9298, 0.358], ["O", 0.412, 0.2842, 0.4484], ["Ti", 0.3599, 0.8705, 0.4161], ["N", 0.8292, 0.4755, 0.2676], ["Al", 0.3809, 0.0882, 0.2556], ["Ti", 0.5542, 0.6427, 0.7404], ["O", 0.7134, 0.0732, 0.485], ["Ti", 0.481, 0.2971, 0.5197], ["Ti", 0.6457, 0.7727, 0.5919], ["N", 0.8072, 0.9554, 0.5889], ["O", 0.4005, 0.9255, 0.7134], ["Ti", 0.1273, 0.2368, 0.4731], ["O", 0.4007, 0.8729, 0.4951], ["Al", 0.1787, 0.5321, 0.4606], ["O", 0.232, 0.7181, 0.59], ["O", 0.2889, 0.0624, 0.3151], ["Ti", 0.4148, 0.081, 0.673], ["N", 0.2442, 0.547, 0.3136], ["O", 0.6584, 0.1302, 0.3055], ["O", 0.8126, 0.9643, 0.3643], ["Ti", 0.3645, 0.2818, 0.7416], ["Al", 0.1376, 0.6019, 0.3531], ["Al", 0.6921, 0.782, 0.3486], ["Ti", 0.9323, 0.3656, 0.5464], ["O", 0.11, 0.1169, 0.6066], ["O", 0.1594, 0.1414, 0.4147], ["Al", 0.7036, 0.0468, 0.6236], ["Al", 0.4025, 0.5265, 0.5353], ["N", 0.0658, 0.4135, 0.6039], ["Ti", 0.5337, 0.9443, 0.3229], ["O", 0.3864, 0.0141, 0.8173], ["O", 0.7537, 0.6765, 0.3256], ["O", 0.7317, 0.6591, 0.7365], ["O", 0.3441, 0.094, 0.5171], ["O", 0.0148, 0.8389, 0.2628], ["Ti", 0.912, 0.7264, 0.718], ["O", 0.6821, 0.2549, 0.7783], ["Al", 0.8315, 0.3764, 0.746], ["Al", 0.0844, 0.0234, 0.7474], ["O", 0.2171, 0.7158, 0.7817], ["Ti", 0.9799, 0.3077, 0.678], ["Al", 0.0365, 0.2353, 0.7932], ["Al", 0.0919, 0.5612, 0.7515], ["O", 0.7477, 0.2669, 0.4099], ["Ti", 0.1181, 0.0129, 0.2941], ["Ti", 0.2663, 0.8933, 0.7695], ["O", 0.9444, 0.1673, 0.423], ["O", 0.4026, 0.6688, 0.7106], ["O", 0.0937, 0.1824, 0.3198], ["Ti", 0.1569, 0.3072, 0.5856], ["O", 0.3838, 0.4229, 0.3544], ["O", 0.2834, 0.5857, 0.5158], ["Ti", 0.6732, 0.6642, 0.4777], ["O", 0.1533, 0.311, 0.6702], ["O", 0.5054, 0.6066, 0.807], ["Al", 0.8225, 0.9759, 0.7273], ["Ti", 0.6129, 0.1444, 0.4491], ["O", 0.2253, 0.6662, 0.4167], ["O", 0.3448, 0.8472, 0.3466], ["Ti", 0.2697, 0.0782, 0.4482], ["Al", 0.9986, 0.0775, 0.3751], ["O", 0.6476, 0.5369, 0.4291], ["Al", 0.9235, 0.319, 0.4161], ["N", 0.5391, 0.8592, 0.6196], ["O", 0.8338, 0.3618, 0.6768], ["Al", 0.8308, 0.0718, 0.5326], ["O", 0.9944, 0.4278, 0.4727], ["O", 0.0612, 0.2941, 0.8558], ["Ti", 0.8985, 0.6638, 0.2968], ["N", 0.0119, 0.2249, 0.5299], ["O", 0.4011, 0.2726, 0.5894], ["O", 0.5948, 0.1254, 0.6498], ["Ti", 0.3953, 0.7751, 0.5485], ["O", 0.9293, 0.5642, 0.7525], ["O", 0.645, 0.7606, 0.4189], ["Ti", 0.7269, 0.9605, 0.4285], ["Al", 0.4923, 0.8415, 0.6896], ["O", 0.4289, 0.075, 0.4216], ["O", 0.533, 0.2436, 0.2438], ["N", 0.9454, 0.9196, 0.6961], ["Al", 0.0238, 0.796, 0.3957], ["O", 0.4626, 0.3094, 0.7994], ["O", 0.0346, 0.4128, 0.3658], ["O", 0.6626, 0.4144, 0.6087], ["O", 0.6413, 0.8563, 0.7266], ["O", 0.2732, 0.0706, 0.7264], ["O", 0.9312, 0.0496, 0.781], ["O", 0.4813, 0.2739, 0.6861], ["N", 0.9141, 0.5176, 0.5711], ["O", 0.9296, 0.6666, 0.6527], ["O", 0.2306, 0.0802, 0.2249], ["O", 0.575, 0.8096, 0.3108], ["O", 0.9088, 0.7606, 0.4504], ["Ti", 0.5088, 0.3968, 0.3906], ["Al", 0.9454, 0.0168, 0.6381], ["N", 0.7819, 0.2023, 0.5775], ["N", 0.5677, 0.9609, 0.4021], ["Ti", 0.2001, 0.3821, 0.3492], ["O", 0.6531, 0.625, 0.6284], ["Ti", 0.0673, 0.5948, 0.6182], ["O", 0.8307, 0.9317, 0.4882], ["Ti", 0.6689, 0.3001, 0.2912], ["Al", 0.72, 0.2948, 0.6218], ["Ti", 0.9507, 0.8639, 0.5088], ["H", 0.9044, 0.4648, 0.248], ["H", 0.3379, 0.8566, 0.2525], ["H", 0.3449, 0.6079, 0.3012], ["H", 0.1776, 0.0198, 0.1962], ["H", 0.5418, 0.1984, 0.9206], ["H", 0.5126, 0.5369, 0.8275], ["H", 0.0848, 0.2526, 0.8839], ["H", 0.7049, 0.3023, 0.8998]]}, "definitions": "The barrier for holes is the channel's valence edge less the insulator's, and that for electrons is the insulator's conduction edge less the channel's. By our own rule, the glass's valence edge passes over one filled level for every 20 anions, which in oxides usually puts it 0.2 to 0.7 eV under the highest, and with nitrogen can put it further. Its conduction edge passes over up to as many empty levels that are spread over fewer than ten atoms.", "run_times": ["r²SCAN and HSE06 on the channel in our DFT code, 2 runs (3 to 12 atoms): 8 to 30 s each on 16 vCPUs (AMD EPYC, Intel Xeon).", "melt, quench and vibrations of the glass with PET-MAD, 6 runs (113 atoms): 2,168 to 2,522 s each on 4 vCPUs (AMD EPYC).", "r²SCAN relaxation of the glass in our DFT code, 6 runs (113 atoms): 167 to 405 s each on 16 vCPUs (AMD EPYC).", "levels of the glass in our DFT code, once with HSE06 and twice with dielectric-dependent PBE0, 6 runs (113 atoms): 257 to 514 s each on 16 vCPUs (AMD EPYC).", "melt and quench of the film with PET-MAD, 16 runs (138 atoms): 1,453 to 4,272 s each on 4 vCPUs (AMD EPYC, Intel Xeon).", "relaxation of the sheet on the film with PET-MAD and D3, 16 runs (174 atoms): 277 to 660 s each on 4 vCPUs (AMD EPYC, Intel Xeon).", "r²SCAN+rVV10 relaxation of the stack in our DFT code, 16 runs (174 atoms): 69 to 223 s each on 16 vCPUs (AMD EPYC, Intel Xeon)."]}